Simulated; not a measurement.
{"formula": "Ag2GaAlSe4", "space_group": "I-4", "property": "point defect", "of": {"defect": "Si on Al's site"}, "method": {"name": "HSE06 supercell at one k-point, with the atoms held where r²SCAN+rVV10 left them after a search in PBEsol, and corrected for its size", "program": "VASP 6.6.1, with our DFT code for the band gap and the permittivities, and pydefect 0.10.1 for the correction", "known_error": "Twenty donors' levels were 0.13 eV from measured ones on average, but the eight deeper than 0.1 eV were 0.3 off and the worst 1.2."}, "notes": ["Charges from +1 to −1 were calculated, in a supercell of 48 atoms whose images lie 10.9 Å apart. There, at one mean-value k-point, away from Γ, VASP relaxed eleven defect structures with PBEsol, and then, with r²SCAN+rVV10, the best at each charge that the defect held. A relaxation stops, often at its first step in the second functional, once it is predicted to gain under 4 meV more in the first or 8 meV in the second, and that gain is counted. One that runs out of steps may have up to 50 meV left. The size correction (after Kumagai and Oba) uses a static permittivity of 9.2 to 9.4 by axis.", "Only the nearest neighbours are listed, so longer bonds may be left out.", "A shallow level's depth isn't the hybrid's own, since the model takes its mass and permittivity from the study in r²SCAN.", "The remaining notes are on the crystal's structure and ground state.", "r²SCAN+rVV10 puts Cu's and Ag's filled d levels too high, so such a compound's gap is typically 0.6 to 1.1 eV too narrow, and can close."], "structure": {"cell": {"a": 5.985, "c": 10.886}, "sites": [["Ag", "2a", 0, 0, 0], ["Ag", "2c", 0, 0.5, 0.25], ["Ga", "2b", 0, 0, 0.5], ["Al", "2d", 0, 0.5, 0.75], ["Se", "8g", 0.2163, 0.2509, 0.6259]], "relaxed_in": "r²SCAN+rVV10", "starting_structure": "a calculated one from the Open Quantum Materials Database"}, "values": {"host_band_gap_eV": 1.88, "stable_charges": [1, 0], "transition_levels": [{"charges": "+1/0", "above_valence_band_eV": 1.86, "below_conduction_band_eV": 0.02, "kind": "shallow donor"}]}, "ground_state": {"method": "r²SCAN+rVV10", "program": "our DFT code", "energy_above_hull_meV_per_atom": 1, "magnetic_order": "none"}, "notes_on_the_results": {"notes": ["VASP then ran HSE06 on three of the defect's structures and on the perfect cell, with the atoms held. Those are the states that were stable in r²SCAN or might become so, and the hybrid hasn't tested any other charge. The valence-band top is the perfect cell's highest level, moved by r²SCAN's step from its k-point to the true top, and the gap of 1.9 eV is HSE06's by our DFT code.", "As the Fermi level rises through the gap, the defect's charge goes from +1 to 0. (+1/0) is shallow: no deeper state of its electron was found, and a hydrogen-like model with a calculated band mass of 0.15 free-electron masses binds it by roughly 0.023 eV. No negative state was found to be stable in the gap (though the crossing (+1/−1) lies only 0.17 eV inside the conduction band).", "Counting from the valence-band top, the study from r²SCAN+rVV10's energies, in the same gap, has (+1/0) shallow, about 0.023 eV from the conduction-band bottom by a hydrogen-like model; (0/−1) at 1.87 eV.", "At a charge of +1, it has 4 Se at 2.31 Å, where Al had 4 Se at 2.39 Å."]}, "run_times": {"this_property": ["Our DFT code, r²SCAN single point, 2 runs (8 atoms): 8 s (4×4×4 k-mesh) and 15 s (200 k-points) on 4 vCPUs (AMD EPYC).", "Our DFT code, r²SCAN single point with band energies, 3 runs (8 atoms): from 9 s (4×4×4 k-mesh, bands at 3 k-points) to 21 s (4×4×4 k-mesh, bands at 62 k-points) on 4 vCPUs (AMD EPYC), summing to 40 s.", "Our DFT code, HSE06 single point with band energies (8 atoms, 75 k-points, bands at 2 k-points): 57 s on 16 vCPUs (AMD EPYC).", "Our DFT code, r²SCAN DFPT Γ-point phonons, permittivity and Born charges with their ground state (8 atoms, 128 k-points, further k-points of its own for the field's response): 78 s on 16 vCPUs (AMD EPYC).", "pydefect, finite-size charge corrections, 17 runs: 2 to 3 s each on 4 vCPUs, summing to 36 s.", "Its runs, timed or not, include those on the perfect crystal, and the semilocal search for the defect's structures."]}}